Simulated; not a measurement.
{"formula": "Mg3PdSn", "space_group": "Pmma", "property": "Mössbauer parameters", "of": {"nucleus": "119Sn"}, "method": {"name": "r²SCAN", "program": "dft", "known_error": "In our tests its isomer shifts missed 27 measured ones by 0.12 mm/s on average, and its splittings were typically a quarter off, and too large for tin(II)."}, "notes": ["The parameters are for atoms at rest. Velocities are for the γ ray of 23.87 keV. The splitting has the sign of eQVzz, for the excited level's tabulated quadrupole moment Q of −132 mb (Stone, IAEA, INDC(NDS)-0833, 2021).", "The isomer shift is against CaSnO₃ or SnO₂, from the density at the nucleus by a straight line that is fitted to the measured shifts of 27 sites. How well it ranks similar crystals hasn't been tested.", "Spin–orbit coupling is left out, which can move the gradients at and beside Sn. In our tests it moved some heavy elements' by next to nothing, and Bi's in Bi₂Se₃ by over half."], "values": {"sites": {"Sn": {"isomer_shift_mm_per_s": 2.29, "quadrupole_splitting_mm_per_s": -0.8, "Vzz_1e21_V_per_m2": 9.57, "asymmetry": 0.15, "Vzz_axis": "along b (towards a neighbouring Sn)"}}}, "structure": {"cell": {"a": 8.779, "b": 3.063, "c": 7.669}, "sites": [["Mg", "2e", 0.25, 0, 0.0651], ["Mg", "4i", 0.046, 0, 0.7114], ["Pd", "2b", 0, 0.5, 0], ["Sn", "2f", 0.25, 0.5, 0.4464]], "relaxed_in": "r²SCAN", "starting_structure": "a calculated one from the Alexandria database"}, "ground_state": {"method": "r²SCAN", "program": "dft", "energy_above_hull_meV_per_atom": 95, "magnetic_order": "none"}, "notes_on_the_results": {"notes": ["By Löwdin's projections, Sn's valence shell holds 1.74 s and 3.74 p electrons, of which the p orbital along the axis of Vzz holds 0.96 electrons, and the two across it 1.39 each on average. These counts move charge from anions to cations, so they compare only between sites with like neighbours, and to about 0.03 electron. In our tests such counts followed large changes of a gradient, but not always those of about 10%. In a few test crystals an s electron was worth about +3.6 mm/s of shift, and a p electron −0.4."]}, "run_times": {"this_property": ["r²SCAN single point with electric field gradients, 2 runs (10 atoms): 20 s (1,904 k-points) and 22 s (900 k-points) on 16 vCPUs (Intel Xeon).", "r²SCAN single point (10 atoms, 440 k-points): 52 s on 4 vCPUs (Intel Xeon).", "Together these used 15 vCPU-minutes."]}}